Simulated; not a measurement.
{"material": "Ag(001) on MgF₂(110) (rutile structure)", "family": "metal films on oxides and halides", "design": {"metal": "Ag(001)", "substrate": "MgF2(110)"}, "interface": "Ag(001) on MgF₂(110) (rutile structure)", "metal_structure": "fcc", "model": "A clean film on a clean face, at 0 K. It is strained to a common cell with at least six of its atoms to a layer, and never to a smaller one or a multiple of that, even where the two lattices match, so it usually meets the face at many different sites. The work of adhesion is the work to part them, or twice the metal's surface energy if that is less. The contact angle follows from it by the Young–Dupré equation.", "method": "r²SCAN+rVV10 with PAW at 450 eV, in the DFT code. The learned potential PET-MAD searched for the face's reconstruction and the film's placing, and DFT relaxed the lowest that it found, with the ceramic's lower half held and the film's outer layers rigid. There is no dipole correction. Each material's crystal and surface energy, and an insulator's band edges, were calculated once beforehand, and aren't among this design's timed runs.", "check_against_measurements": {"summary": "The work of adhesion was compared with published wetting, mostly read at second hand (Harding 1970, Ogino 1973, Li 1992, Gladkikh 2015, and others). Nearly all is of liquid drops, whose works were divided by 0.78, the median ratio of the liquids' measured tensions to the calculated surface energies. On 46 pairs, changes were 0.73 J/m² off, against 0.84 for predicting none, but changes of substrate alone were no better than predicting none, and Fe, Co and Ni on silica came out about 1 J/m² too low. So the least change is supported only for a change of metal. A single contact angle, fitted to all pairs, does better, at 0.60. Pairs that reacted in the laboratory were left out, though some are allowed here, such as Ti on MgO. The angle was not scored, and the height and the barrier are unchecked. Three pairs that were found later, on Y₂O₃ and BaTiO₃, were missed by 0.4 to 0.6 J/m², and leave those figures nearly as they are. Only 16 of the listed crystals were compared, so the rest are unchecked, as are films of Sb, Bi and compounds.", "properties": {"work of adhesion": {"bar": "missed, with an error in a change of 0.73 J/m² where at most 0.45 was allowed, and 73% of signs right where 80% were needed", "least_change_taken_as_resolved": "0.8 J/m²"}}, "failed": {"a work of adhesion's change between two substrates": "an error in a change of 0.68 J/m², against a bar of 0.45 and 0.60 for predicting no change"}}, "work_of_adhesion_J_per_m2": 0.52, "work_to_part_J_per_m2": 0.52, "work_to_part_before_sides_relax_J_per_m2": 0.58, "work_to_part_by_PET_MAD_J_per_m2": 0.3, "contact_angle_degrees": 127, "metal_surface_energy_J_per_m2": 1.29, "ceramic_surface_energy_mean_of_both_faces_J_per_m2": 0.91, "first_layer_above_highest_ceramic_atom_angstrom": 2.21, "first_layer_to_nearest_ceramic_atom": {"Ag–F": {"least_angstrom": 2.35, "mean_angstrom": 2.93}, "Ag–Mg": {"least_angstrom": 3.68, "mean_angstrom": 3.76}}, "in_the_top_angstrom_of_a_cell_of_the_bare_face": "1 F", "area_angstrom2": 98.9, "film_principal_strains": [0.0417, -0.0471], "angle_as_laid_between_film_shortest_in_plane_bond_and_face_shortest_repeat_degrees": 23.2, "k_mesh": [4, 2, 1], "electron_barrier_with_HSE06_edges_eV": 2.63, "ceramic_HSE06_gap_on_its_mesh_eV": 9.54, "barrier_range_over_the_middle_atoms_eV": 1.16, "barrier_definition": "The bulk's HSE06 conduction edge, lined up on the electrostatic potential at the slab's middle atoms, less the slab's r²SCAN+rVV10 Fermi level. The range is the span of those atoms' line-ups. That span is between single sites of a thin, relaxed slab, and isn't the mean's error. In 173 test designs the innermost atoms alone moved the mean by at most about 0.25 eV.", "bulk_HSE06_and_r2SCAN_edges_seconds_on_16_CPUs": 7, "structure_relaxed_by_PET_MAD": {"cell_angstrom": [[-6.511, 0.0, 0.0], [0.0, -15.191, 0.0], [0.0, 0.0, 28.486]], "elements": ["F", "F", "F", "F", "F", "Mg", "Mg", "Mg", "Mg", "Mg", "Mg", "Mg", "Mg", "Mg", "Mg", "F", "F", "F", "F", "F", "F", "F", "F", "F", "F", "F", "F", "F", "F", "F", "F", "F", "F", "F", "F", "Mg", "Mg", "Mg", "Mg", "Mg", "Mg", "Mg", "Mg", "Mg", "Mg", "F", "F", "F", "F", "F", "F", "F", "F", "F", "F", "F", "F", "F", "F", "F", "F", "F", "F", "F", "F", "Mg", "Mg", "Mg", "Mg", "Mg", "Mg", "Mg", "Mg", "Mg", "Mg", "F", "F", "F", "F", "F", "F", "F", "F", "F", "F", "F", "F", "F", "F", "F", "Ag", "Ag", "Ag", "Ag", "Ag", "Ag", "Ag", "Ag", "Ag", "Ag", "Ag", "Ag", "Ag", "Ag", "Ag", "Ag", "Ag", "Ag", "Ag", "Ag", "Ag", "Ag", "Ag", "Ag", "Ag", "Ag", "Ag", "Ag", "Ag", "Ag", "Ag", "Ag", "Ag", "Ag", "Ag", "Ag", "Ag", "Ag", "Ag", "Ag", "Ag", "Ag", "Ag", "Ag", "Ag", "Ag", "Ag", "Ag"], "positions_angstrom": [[-3.255, -12.157, 5.5], [-3.255, -9.119, 5.5], [-3.255, -6.081, 5.5], [-3.255, -3.042, 5.5], [-3.255, -0.004, 5.5], [-3.253, -10.638, 6.635], [-3.253, -7.6, 6.635], [-3.253, -4.561, 6.635], [-3.253, -1.523, 6.635], [-3.253, -13.676, 6.635], [-6.509, -12.156, 6.85], [-6.509, -9.118, 6.85], [-6.509, -6.079, 6.85], [-6.509, -3.041, 6.85], [-6.509, -0.003, 6.85], [-5.281, -10.637, 6.673], [-5.281, -7.598, 6.673], [-5.281, -4.56, 6.673], [-5.281, -1.522, 6.673], [-5.281, -13.675, 6.673], [-1.224, -10.637, 6.669], [-1.224, -7.598, 6.669], [-1.224, -4.56, 6.669], [-1.224, -1.522, 6.669], [-1.224, -13.675, 6.669], [-3.253, -12.155, 8.052], [-3.253, -9.117, 8.052], [-3.253, -6.079, 8.052], [-3.253, -3.04, 8.052], [-3.253, -0.002, 8.052], [-6.511, -12.153, 8.766], [-6.511, -9.115, 8.766], [-6.511, -6.077, 8.766], [-6.511, -3.039, 8.766], [-6.511, -0.0, 8.766], [0.0, -10.634, 10.04], [0.0, -7.596, 10.04], [0.0, -4.557, 10.04], [0.0, -1.519, 10.04], [0.0, -13.672, 10.04], [-3.256, -12.153, 10.04], [-3.256, -9.115, 10.04], [-3.256, -6.076, 10.04], [-3.256, -3.038, 10.04], [-3.256, 0.0, 10.04], [-1.971, -10.634, 10.04], [-1.971, -7.596, 10.04], [-1.971, -4.557, 10.04], [-1.971, -1.519, 10.04], [-1.971, -13.672, 10.04], [-4.54, -10.634, 10.04], [-4.54, -7.596, 10.04], [-4.54, -4.557, 10.04], [-4.54, -1.519, 10.04], [-4.54, -13.672, 10.04], [-6.513, -12.157, 11.348], [-6.513, -9.117, 11.358], [-6.513, -6.075, 11.349], [-6.514, -3.044, 11.358], [-6.514, 0.002, 11.357], [-3.248, -12.16, 12.047], [-3.248, -9.119, 12.035], [-3.25, -6.074, 12.048], [-3.254, -3.049, 12.04], [-3.248, 0.004, 12.038], [-3.245, -10.643, 13.363], [-3.25, -7.594, 13.362], [-3.253, -4.564, 13.382], [-3.252, -1.524, 13.351], [-3.248, -13.67, 13.378], [-6.498, -12.156, 13.28], [-6.502, -9.119, 13.299], [-6.511, -6.083, 13.283], [-6.502, -3.042, 13.299], [-6.512, -0.006, 13.298], [-5.251, -10.642, 13.415], [-5.257, -7.595, 13.426], [-5.26, -4.567, 13.441], [-5.258, -1.52, 13.416], [-5.257, -13.677, 13.438], [-1.236, -10.644, 13.442], [-1.244, -7.598, 13.427], [-1.243, -4.562, 13.455], [-1.245, -1.529, 13.427], [-1.238, -13.668, 13.448], [-3.254, -12.153, 14.599], [-3.25, -9.119, 14.548], [-3.253, -6.088, 14.597], [-3.266, -3.035, 14.57], [-3.24, -0.01, 14.56], [-7.425, -14.218, 16.778], [-4.857, -12.935, 16.783], [-8.516, -11.687, 16.799], [-6.413, -16.74, 16.748], [-10.26, -15.483, 16.858], [-7.961, -20.544, 16.771], [-5.399, -19.267, 16.781], [-9.048, -17.993, 16.839], [-6.92, -23.073, 16.759], [-4.31, -21.809, 16.814], [-5.924, -25.599, 16.748], [-9.652, -24.338, 16.88], [-9.39, -13.573, 18.817], [-6.68, -12.314, 18.865], [-3.974, -11.059, 18.822], [-8.303, -16.099, 18.847], [-5.59, -14.854, 18.873], [-9.931, -19.911, 18.807], [-7.224, -18.639, 18.872], [-4.506, -17.392, 18.836], [-8.845, -22.428, 18.831], [-6.134, -21.179, 18.868], [-7.761, -24.967, 18.861], [-5.055, -23.718, 18.854], [-7.49, -14.218, 20.948], [-4.776, -12.952, 20.948], [-8.575, -11.687, 20.948], [-6.404, -16.75, 20.948], [-10.203, -15.484, 20.948], [-8.032, -20.548, 20.948], [-5.319, -19.282, 20.948], [-9.117, -18.016, 20.948], [-6.947, -23.08, 20.948], [-4.234, -21.814, 20.948], [-5.862, -25.612, 20.948], [-9.66, -24.346, 20.948], [-9.389, -13.585, 22.986], [-6.676, -12.32, 22.986], [-3.963, -11.054, 22.986], [-8.304, -16.117, 22.986], [-5.59, -14.851, 22.986], [-9.931, -19.915, 22.986], [-7.218, -18.649, 22.986], [-4.505, -17.383, 22.986], [-8.846, -22.447, 22.986], [-6.133, -21.181, 22.986], [-7.761, -24.979, 22.986], [-5.048, -23.713, 22.986]]}, "structure_relaxed_by_DFT": {"cell_angstrom": [[-6.511, 0.0, 0.0], [0.0, -15.191, 0.0], [0.0, 0.0, 28.486]], "elements": ["F", "F", "F", "F", "F", "Mg", "Mg", "Mg", "Mg", "Mg", "Mg", "Mg", "Mg", "Mg", "Mg", "F", "F", "F", "F", "F", "F", "F", "F", "F", "F", "F", "F", "F", "F", "F", "F", "F", "F", "F", "F", "Mg", "Mg", "Mg", "Mg", "Mg", "Mg", "Mg", "Mg", "Mg", "Mg", "F", "F", "F", "F", "F", "F", "F", "F", "F", "F", "F", "F", "F", "F", "F", "F", "F", "F", "F", "F", "Mg", "Mg", "Mg", "Mg", "Mg", "Mg", "Mg", "Mg", "Mg", "Mg", "F", "F", "F", "F", "F", "F", "F", "F", "F", "F", "F", "F", "F", "F", "F", "Ag", "Ag", "Ag", "Ag", "Ag", "Ag", "Ag", "Ag", "Ag", "Ag", "Ag", "Ag", "Ag", "Ag", "Ag", "Ag", "Ag", "Ag", "Ag", "Ag", "Ag", "Ag", "Ag", "Ag", "Ag", "Ag", "Ag", "Ag", "Ag", "Ag", "Ag", "Ag", "Ag", "Ag", "Ag", "Ag", "Ag", "Ag", "Ag", "Ag", "Ag", "Ag", "Ag", "Ag", "Ag", "Ag", "Ag", "Ag"], "positions_angstrom": [[-3.255, -12.157, 5.5], [-3.255, -9.119, 5.5], [-3.255, -6.081, 5.5], [-3.255, -3.042, 5.5], [-3.255, -0.004, 5.5], [-3.253, -10.638, 6.635], [-3.253, -7.6, 6.635], [-3.253, -4.561, 6.635], [-3.253, -1.523, 6.635], [-3.253, -13.676, 6.635], [-6.509, -12.156, 6.85], [-6.509, -9.118, 6.85], [-6.509, -6.079, 6.85], [-6.509, -3.041, 6.85], [-6.509, -0.003, 6.85], [-5.281, -10.637, 6.673], [-5.281, -7.598, 6.673], [-5.281, -4.56, 6.673], [-5.281, -1.522, 6.673], [-5.281, -13.675, 6.673], [-1.224, -10.637, 6.669], [-1.224, -7.598, 6.669], [-1.224, -4.56, 6.669], [-1.224, -1.522, 6.669], [-1.224, -13.675, 6.669], [-3.253, -12.155, 8.052], [-3.253, -9.117, 8.052], [-3.253, -6.079, 8.052], [-3.253, -3.04, 8.052], [-3.253, -0.002, 8.052], [-6.511, -12.153, 8.766], [-6.511, -9.115, 8.766], [-6.511, -6.077, 8.766], [-6.511, -3.039, 8.766], [-6.511, -0.0, 8.766], [0.0, -10.634, 10.04], [0.0, -7.596, 10.04], [0.0, -4.557, 10.04], [0.0, -1.519, 10.04], [0.0, -13.672, 10.04], [-3.256, -12.153, 10.04], [-3.256, -9.115, 10.04], [-3.256, -6.076, 10.04], [-3.256, -3.038, 10.04], [-3.256, 0.0, 10.04], [-1.971, -10.634, 10.04], [-1.971, -7.596, 10.04], [-1.971, -4.557, 10.04], [-1.971, -1.519, 10.04], [-1.971, -13.672, 10.04], [-4.54, -10.634, 10.04], [-4.54, -7.596, 10.04], [-4.54, -4.557, 10.04], [-4.54, -1.519, 10.04], [-4.54, -13.672, 10.04], [-6.51, -12.154, 11.332], [-6.51, -9.115, 11.334], [-6.512, -6.075, 11.332], [-6.51, -3.041, 11.333], [-6.511, 0.002, 11.335], [-3.255, -12.158, 12.012], [-3.255, -9.118, 12.001], [-3.254, -6.073, 12.01], [-3.256, -3.048, 12.006], [-3.254, 0.005, 12.004], [-3.256, -10.644, 13.346], [-3.252, -7.592, 13.339], [-3.256, -4.564, 13.363], [-3.254, -1.523, 13.332], [-3.25, -13.669, 13.359], [-6.508, -12.154, 13.292], [-6.509, -9.116, 13.299], [-6.513, -6.079, 13.292], [-6.506, -3.039, 13.295], [-6.511, -0.002, 13.299], [-5.26, -10.638, 13.363], [-5.259, -7.592, 13.363], [-5.261, -4.564, 13.374], [-5.258, -1.517, 13.358], [-5.257, -13.672, 13.377], [-1.25, -10.639, 13.368], [-1.249, -7.597, 13.359], [-1.25, -4.558, 13.377], [-1.249, -1.526, 13.358], [-1.247, -13.669, 13.369], [-3.255, -12.153, 14.556], [-3.259, -9.116, 14.505], [-3.247, -6.086, 14.55], [-3.271, -3.034, 14.528], [-3.236, -0.009, 14.519], [-7.435, -14.217, 16.747], [-4.865, -12.942, 16.75], [-8.505, -11.682, 16.764], [-6.414, -16.74, 16.732], [-10.261, -15.481, 16.83], [-7.965, -20.548, 16.754], [-5.397, -19.269, 16.75], [-9.055, -18.003, 16.814], [-6.921, -23.074, 16.737], [-4.312, -21.804, 16.779], [-5.909, -25.599, 16.739], [-9.649, -24.334, 16.852], [-9.396, -13.569, 18.761], [-6.683, -12.31, 18.808], [-3.968, -11.061, 18.769], [-8.311, -16.093, 18.791], [-5.596, -14.852, 18.813], [-9.937, -19.911, 18.76], [-7.224, -18.634, 18.814], [-4.508, -17.393, 18.786], [-8.852, -22.422, 18.779], [-6.136, -21.177, 18.811], [-7.765, -24.96, 18.806], [-5.051, -23.718, 18.8], [-7.494, -14.211, 20.847], [-4.781, -12.945, 20.847], [-8.579, -11.679, 20.847], [-6.409, -16.743, 20.847], [-10.207, -15.477, 20.847], [-8.037, -20.541, 20.847], [-5.324, -19.275, 20.847], [-9.122, -18.009, 20.847], [-6.952, -23.072, 20.847], [-4.238, -21.807, 20.847], [-5.866, -25.604, 20.847], [-9.665, -24.338, 20.847], [-9.393, -13.578, 22.885], [-6.68, -12.312, 22.885], [-3.967, -11.046, 22.885], [-8.308, -16.11, 22.885], [-5.595, -14.844, 22.885], [-9.936, -19.908, 22.885], [-7.223, -18.642, 22.885], [-4.51, -17.376, 22.885], [-8.851, -22.44, 22.885], [-6.138, -21.174, 22.885], [-7.766, -24.971, 22.885], [-5.052, -23.705, 22.885]]}, "run_times": ["search of a film's placings with PET-MAD (138 atoms): 52 s on 16 vCPUs (AMD EPYC).", "r²SCAN+rVV10 relaxation of a slab, 5 runs (48 to 138 atoms): 50 to 252 s each on 16 vCPUs (AMD EPYC, Intel Xeon).", "r²SCAN+rVV10 levels of a slab (138 atoms): 203 s on 16 vCPUs (Intel Xeon)."]}